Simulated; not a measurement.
{"formula": "Pd2GaTe", "space_group": "P2_1/c", "property": "relaxed structure and formation energy", "method": {"name": "r²SCAN", "program": "dft", "known_error": "On compounds other than oxides and halides in our tests, it missed measured formation enthalpies by 0.06 eV per atom and volumes by 1.6% on average. Its competing phases and elements may have used any of our builds. Put on one zero, their energies agreed within 0.13 meV per atom in nine of ten, but about one magnetic run in fifty ended in another state."}, "notes": ["A learned potential took the relaxation's first steps, and DFT finished it. No distortion of lower symmetry was looked for, except any that an order of spins or orbitals brings, so the crystal may be unstable against one.", "The values with spin–orbit coupling rest on a further run, with no atom moved. All the others leave it out.", "The hull is built from a list of measured and predicted phases of these elements, in the same method. Most of those were relaxed by a learned potential and then loosely by DFT, which in a few left the potential's cell as it was.", "In our tests the cohesive energies of 22 transition metals missed by 0.4 eV per atom on average, and a compound carries its elements' errors in proportion.", "The states at the Fermi level are averaged over about 0.1 eV.", "A label such as Pd1 counts that element's sites, in the structure's order.", "Our list of phases has no other structure of this formula, so none was compared."], "values": {"formation_energy_eV_per_atom": -0.501, "energy_above_hull_meV_per_atom": 32, "cohesive_energy_eV_per_atom": 3.83, "band_gap_eV": 0.0, "states_at_fermi_level_per_eV_per_atom": 0.33, "unenhanced_sommerfeld_coefficient_mJ_per_K2_per_mol_of_atoms": 0.77, "density_g_per_cm3": 8.94, "volume_Å3_per_atom": 19.04, "magnetic_order": "none", "formation_energy_with_spin_orbit_eV_per_atom": -0.493, "band_gap_with_spin_orbit_eV": 0.0, "states_at_fermi_level_with_spin_orbit_per_eV_per_atom": 0.33, "dimensions_of_bonding": 3, "is_polar": false, "nearest_neighbours_Å": {"Pd–Ga": 2.53, "Pd–Te": 2.66}, "neighbours": {"Pd1": "4 Ga at 2.55 to 2.68 Å, 2 Te at 2.75 and 2.77 Å and 5 Pd (1 at 3.05, 3 at 3.06 and 1 at 3.17 Å)", "Pd2": "2 Ga at 2.53 Å, 3 Te (1 at 2.66, 1 at 2.68 and 1 at 2.80 Å) and 4 Pd (2 at 3.04, 1 at 3.05 and 1 at 3.17 Å)", "Ga": "6 Pd at 2.53 to 2.68 Å, 1 Ga at 2.88 Å and 1 Te at 3.08 Å [1 more Te at 3.52 Å]", "Te": "5 Pd at 2.66 to 2.80 Å and 1 Ga at 3.08 Å"}, "lowest_mixture_of_other_formulas": [{"formula": "Pd2Ga", "space_group": "Pnma", "share_of_atoms": 0.612, "formation_energy_eV_per_atom": -0.645, "structure_is_from": "the Materials Project"}, {"formula": "PdTe2", "space_group": "P-3m1", "share_of_atoms": 0.276, "formation_energy_eV_per_atom": -0.334, "structure_is_from": "the Materials Project"}, {"formula": "Ga7Te10", "space_group": "R32", "share_of_atoms": 0.112, "formation_energy_eV_per_atom": -0.412, "structure_is_from": "the Materials Project"}], "energy_above_that_mixture_meV_per_atom": 32}, "structure": {"cell": {"a": 7.788, "b": 6.671, "c": 5.942, "beta": 99.27}, "sites": [["Pd", "4e", 0.1057, 0.1937, 0.0131], ["Pd", "4e", 0.3065, 0.7, 0.5765], ["Ga", "4e", 0.1034, 0.5624, 0.8317], ["Te", "4e", 0.3551, 0.067, 0.7603]], "relaxed_in": "r²SCAN", "before_relaxation": {"source": "a calculated one from the Alexandria database", "space_group": "P2_1/c", "cell": {"a": 7.773, "b": 6.72, "c": 6.021, "beta": 99.12}, "sites": [["Pd", "4e", 0.1077, 0.1924, 0.0124], ["Pd", "4e", 0.3071, 0.7002, 0.575], ["Ga", "4e", 0.1028, 0.5602, 0.8312], ["Te", "4e", 0.3572, 0.0674, 0.7599]]}}, "notes_on_the_results": {"notes": ["Through its 2 Te, Pd1 shares corners with 8 Pd (Pd–Te–Pd 67 to 127°). Through its 3 Te, Pd2 shares an edge with 1 Pd, and corners with 10 Pd (Pd–Te–Pd 68 to 127°). That count leaves out Ga.", "The formation energy is relative to fcc Pd (ferromagnetic in r²SCAN, unlike the real metal; the moments lower that metal by about 10 meV per Pd atom), α-Ga and trigonal Te.", "The relaxed crystal is itself among the listed phases, one from Alexandria.", "No lower state came from starting with parallel spins."]}, "run_times": {"relaxation_and_ground_state": ["The learned potential PET-MAD, first guess at the structure, which DFT may not use (16 atoms): 19 s on 4 vCPUs (AMD EPYC).", "r²SCAN single point, 5 runs (16 atoms): from 29 s (36 k-points, spin-polarised) to 74 s (300 k-points) on 4 vCPUs, summing to 3.6 min.", "r²SCAN relaxation (16 atoms, 120 k-points, 6 steps): 23 s on 16 vCPUs (AMD EPYC).", "r²SCAN relaxation (16 atoms, 300 k-points, 5 steps): 4 s on one H100 GPU.", "r²SCAN single point with band energies (16 atoms, 160 k-points, bands at 227 k-points): 3 s on one H100 GPU.", "r²SCAN single point with density of states (16 atoms, 60 k-points, 480-point k-mesh for the density of states): 96 s on 4 vCPUs (Intel Xeon Platinum 8488C).", "r²SCAN+SOC single point with density of states (16 atoms, 60 k-points, 480-point k-mesh for the density of states): 49 s on 16 vCPUs (AMD EPYC).", "Together these used 41 vCPU-minutes and 8 s of an H100."]}}